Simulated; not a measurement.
{"formula": "Sc4HfZn5", "space_group": "P4/mmm", "property": "optical response and colour of a metal", "method": {"name": "r²SCAN", "program": "dft", "known_error": "In our tests on 21 metals, its reflectance near 633 nm missed the measured one by 4 percentage points in the median, but by 19 to 28 in copper, TiN and AuAl₂, and in an earlier test by 38 in VN."}, "notes": ["The spectrum is that of independent particles, without local fields or spin–orbit coupling. The free electrons' damping isn't calculated, but taken as 0.1 eV. The transitions between bands are smeared by 0.1 eV, and their lifetimes, which would smooth peaks and dips, are left out.", "A reflectance is a flat surface's at normal incidence, and the colour is that of its mirror reflection in daylight. They and ε are means over polarisations. The film is free-standing and has that mean ε, and the sunlight is AM1.5G. The sphere is far smaller than the wavelength, and a value for a range is a mean over photon energy.", "The lowest plasmon is taken as the first energy at which ε₁ rises through zero with an ε₂ under 2, or under 5 if that zero is sharp. The strongest peak of energy loss can lie far higher. Over 8 eV ε₁ often grazes zero, so the plasmon can be many eV wide, and another zero could have counted. Its energy hasn't been tested against measurement."], "values": {"unscreened_plasma_energy_of_free_electrons_eV": 3.59, "least_unscreened_plasma_energy_over_polarisations_eV": 2.61, "polarisation_of_plasmon_and_onset": "across c", "lowest_plasmon_eV": 13.76, "interband_onset_eV": null, "reflectance_percent": {"450 nm": 47, "550 nm": 52, "633 nm": 51, "650 nm": 51}, "permittivity_at_633_nm": {"ε1": 2.7, "ε2": 20}, "interband_ε2": {"0.5 eV": 16, "0.75 eV": 5.7, "1 eV": 11, "1.25 eV": 19, "1.5 eV": 23, "2 eV": 19, "3 eV": 13, "5 eV": 6.4}, "colour_CIELAB": {"L*": 77, "a*": -1, "b*": 4, "C*": 4}, "sunlight_absorbed_by_an_opaque_piece_percent": 48, "daylight_through_a_10_nm_film_percent": 25, "width_of_hyperbolic_range_eV": 0.0, "absorption_of_a_small_sphere_in_water_um2_per_um3": {"400 to 700 nm": 16, "700 to 1350 nm": 5.4}, "mean_interband_ε2_from_800_to_2500_nm": 14}, "structure": {"cell": {"a": 3.312, "c": 16.667}, "sites": [["Sc", "2g", 0, 0, 0.1982], ["Sc", "2g", 0, 0, 0.3994], ["Hf", "1a", 0, 0, 0], ["Zn", "1d", 0.5, 0.5, 0.5], ["Zn", "2h", 0.5, 0.5, 0.0981], ["Zn", "2h", 0.5, 0.5, 0.2979]], "relaxed_in": "r²SCAN", "starting_structure": "a calculated one from the Alexandria database"}, "ground_state": {"method": "r²SCAN", "program": "dft", "energy_above_hull_meV_per_atom": 10, "magnetic_order": "none"}, "notes_on_the_results": {"notes": ["The free electrons' plasma energy is 3.59 eV (4.0 across c and 2.6 along c). The plasmon is given for light polarised across c, where the crystal conducts best. That polarisation's ε₁ first rises through zero at 0.86 eV, but with an ε₂ of 9.6 that is too damped to count as a plasmon. The lowest zero that is sharp, or has little loss, is the plasmon at 13.76 eV.", "Up to 8 eV, the mean ε₂ of the transitions between bands has local peaks of 23 at 1.5 eV and 11 at 6.2 eV. For light polarised across c, the ε₂ of the transitions between bands is already over 1 at 0.3 eV, the lowest energy that is looked at, so no onset is given. A clear window, in which it stays under 1 just above the plasmon, is looked for only where the plasmon lies under 5 eV.", "Between 0.5 and 5 eV, a small sphere of it in water absorbs with its most prominent peak at 4.96 eV, where its cross-section for each volume is 68 μm² per μm³ and ε is −0.34 + 5.8i for the polarisation that absorbs most. The sphere's plasmon needs ε₁ near −3.5 and a small ε₂.", "From 5.01 eV to 5.35 eV, ε₁ is negative for one polarisation and positive for another, and that is the widest of several such stretches. But to count as hyperbolic it has to be larger in size than ε₂ in both, and no such range is 0.05 eV wide. Within that stretch it comes nearest at 5.07 eV, where ε is −0.57 + 6.5i across c and 0.50 + 6.0i along c."]}, "run_times": {"this_property": ["r²SCAN single point with independent-particle optics (10 atoms, 324 k-points, 162-point k-mesh for the optics, 146 bands, k·p interpolation between the k-points): 81 s on 4 vCPUs (AMD EPYC)."]}}